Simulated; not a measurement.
{"material": "amorphous Y₂O₃ on GaN", "family": "amorphous insulators on GaN and silicon carbide", "design": {"channel": "GaN", "host": "Y", "guest": null, "share": 0.1, "nitrogen": 0}, "what": "one periodic stack of amorphous Y₂O₃ and GaN(0001), with two interfaces", "formula": "Ga120Y42H18N120O72", "method": "Quenched from the melt with the learned potential PET-MAD, and partly relaxed in r²SCAN with the channel's inner planes held. The barriers use this stack's line-up, HSE06 edges for the channel, and dielectric-dependent PBE0 edges for the vibrating glass. The channel is two mirrored halves, whose backs are capped with hydrogen and face each other across a gap.", "check_against_measurements": {"summary": "Barriers for holes were compared with 18 photoemission values from three groups, mostly of simple oxides on GaN. A change of insulator within one group's values was 0.63 eV off, against 1.03 eV for predicting no change, but among the metal oxides alone it was hardly better than predicting no change. Barriers for electrons failed the same check (1.6 eV off, no better than no change), and oxynitrides, the interface's own dipole and the other properties are unchecked.", "properties": {"barrier for holes": {"bar": "missed, with an error in a change of 0.63 eV, where 0.5 was allowed and predicting no change gives 1.03", "least_change_taken_as_resolved": "0.65 eV"}}, "failed": {"barrier for electrons": "an error in a change of 1.63 eV, against a bar of 0.50 and 1.60 for predicting no change"}}, "caveats": ["The hybrid's gaps of these glasses can miss those of real films by about 2 eV either way. Silica's is 9.9 eV against a measured 8.9 (Afanas'ev and Stesmans, 2000), and MgO's barriers on GaN are 2.3 eV for holes and 0.1 for electrons, against a measured 1.2 and 2.8 (Supardan and colleagues, 2019)."], "caution": "Some of these results are doubtful; see the notes after them.", "quench_ps": 13.8, "barriers_ev": {"electrons": 1.599, "holes": 0.708}, "r2scan_gap_at_one_k_point_ev": 2.3, "largest_force_left_ev_angstrom": 0.017, "structure_from_learned_potential": {"lattice_angstrom": [[9.567, 5.524, 0.0], [-9.567, 5.524, 0.0], [0.0, 0.0, 46.339]], "sites_fractional": [["Ga", 0.9944, 0.5096, 0.6064], ["Ga", 0.1752, 0.8356, 0.6059], ["Ga", 0.9965, 0.9874, 0.6058], ["Ga", 0.1601, 0.3263, 0.6074], ["Ga", 0.3228, 0.6514, 0.6055], ["Ga", 0.3305, 0.1718, 0.6067], ["Ga", 0.5054, 0.5033, 0.6043], ["Ga", 0.6587, 0.8336, 0.6057], ["Ga", 0.4964, 0.9968, 0.607], ["Ga", 0.6699, 0.3248, 0.6057], ["Ga", 0.8284, 0.6614, 0.6068], ["Ga", 0.8314, 0.1671, 0.598], ["N", 0.1655, 0.665, 0.5912], ["N", 0.3366, 0.0074, 0.5921], ["N", 0.159, 0.1615, 0.5922], ["N", 0.3285, 0.4887, 0.5917], ["N", 0.4884, 0.8265, 0.5922], ["N", 0.5038, 0.3323, 0.5927], ["N", 0.67, 0.6734, 0.5912], ["N", 0.8324, 0.9985, 0.5922], ["N", 0.6605, 0.156, 0.5898], ["N", 0.8268, 0.497, 0.591], ["N", 0.0003, 0.8238, 0.5918], ["N", 0.9987, 0.3384, 0.5932], ["Ga", 0.1669, 0.6671, 0.5495], ["Ga", 0.3338, 0.0012, 0.55], ["Ga", 0.166, 0.1662, 0.55], ["Ga", 0.3329, 0.4987, 0.5496], ["Ga", 0.498, 0.8326, 0.5499], ["Ga", 0.5004, 0.3328, 0.55], ["Ga", 0.6679, 0.6677, 0.5494], ["Ga", 0.8334, 0.9978, 0.549], ["Ga", 0.6638, 0.1653, 0.5481], ["Ga", 0.8326, 0.5003, 0.5495], ["Ga", 0.0001, 0.8312, 0.5499], ["Ga", 0.0024, 0.3365, 0.5493], ["N", 0.0, 0.5, 0.5356], ["N", 0.1667, 0.8333, 0.5356], ["N", 0.0, 0.0, 0.5356], ["N", 0.1667, 0.3333, 0.5356], ["N", 0.3333, 0.6667, 0.5356], ["N", 0.3333, 0.1667, 0.5356], ["N", 0.5, 0.5, 0.5356], ["N", 0.6667, 0.8333, 0.5356], ["N", 0.5, 0.0, 0.5356], ["N", 0.6667, 0.3333, 0.5356], ["N", 0.8333, 0.6667, 0.5356], ["N", 0.8333, 0.1667, 0.5356], ["Ga", 0.0, 0.5, 0.4934], ["Ga", 0.1667, 0.8333, 0.4934], ["Ga", 0.0, 0.0, 0.4934], ["Ga", 0.1667, 0.3333, 0.4934], ["Ga", 0.3333, 0.6667, 0.4934], ["Ga", 0.3333, 0.1667, 0.4934], ["Ga", 0.5, 0.5, 0.4934], ["Ga", 0.6667, 0.8333, 0.4934], ["Ga", 0.5, 0.0, 0.4934], ["Ga", 0.6667, 0.3333, 0.4934], ["Ga", 0.8333, 0.6667, 0.4934], ["Ga", 0.8333, 0.1667, 0.4934], ["N", 0.1667, 0.6667, 0.4796], ["N", 0.3333, 1.0, 0.4796], ["N", 0.1667, 0.1667, 0.4796], ["N", 0.3333, 0.5, 0.4796], ["N", 0.5, 0.8333, 0.4796], ["N", 0.5, 0.3333, 0.4796], ["N", 0.6667, 0.6667, 0.4796], ["N", 0.8333, 1.0, 0.4796], ["N", 0.6667, 0.1667, 0.4796], ["N", 0.8333, 0.5, 0.4796], ["N", 0.0, 0.8333, 0.4796], ["N", 1.0, 0.3333, 0.4796], ["Ga", 0.1667, 0.6667, 0.4373], ["Ga", 0.3333, 1.0, 0.4373], ["Ga", 0.1667, 0.1667, 0.4373], ["Ga", 0.3333, 0.5, 0.4373], ["Ga", 0.5, 0.8333, 0.4373], ["Ga", 0.5, 0.3333, 0.4373], ["Ga", 0.6667, 0.6667, 0.4373], ["Ga", 0.8333, 1.0, 0.4373], ["Ga", 0.6667, 0.1667, 0.4373], ["Ga", 0.8333, 0.5, 0.4373], ["Ga", 0.0, 0.8333, 0.4373], ["Ga", 1.0, 0.3333, 0.4373], ["N", 0.0, 0.5, 0.4235], ["N", 0.1667, 0.8333, 0.4235], ["N", 0.0, 0.0, 0.4235], ["N", 0.1667, 0.3333, 0.4235], ["N", 0.3333, 0.6667, 0.4235], ["N", 0.3333, 0.1667, 0.4235], ["N", 0.5, 0.5, 0.4235], ["N", 0.6667, 0.8333, 0.4235], ["N", 0.5, 0.0, 0.4235], ["N", 0.6667, 0.3333, 0.4235], ["N", 0.8333, 0.6667, 0.4235], ["N", 0.8333, 0.1667, 0.4235], ["Ga", 0.0, 0.5, 0.3813], ["Ga", 0.1667, 0.8333, 0.3813], ["Ga", 0.0, 0.0, 0.3813], ["Ga", 0.1667, 0.3333, 0.3813], ["Ga", 0.3333, 0.6667, 0.3813], ["Ga", 0.3333, 0.1667, 0.3813], ["Ga", 0.5, 0.5, 0.3813], ["Ga", 0.6667, 0.8333, 0.3813], ["Ga", 0.5, 0.0, 0.3813], ["Ga", 0.6667, 0.3333, 0.3813], ["Ga", 0.8333, 0.6667, 0.3813], ["Ga", 0.8333, 0.1667, 0.3813], ["N", 0.1667, 0.6667, 0.3675], ["N", 0.3333, 1.0, 0.3675], ["N", 0.1667, 0.1667, 0.3675], ["N", 0.3333, 0.5, 0.3675], ["N", 0.5, 0.8333, 0.3675], ["N", 0.5, 0.3333, 0.3675], ["N", 0.6667, 0.6667, 0.3675], ["N", 0.8333, 1.0, 0.3675], ["N", 0.6667, 0.1667, 0.3675], ["N", 0.8333, 0.5, 0.3675], ["N", 0.0, 0.8333, 0.3675], ["N", 1.0, 0.3333, 0.3675], ["H", 0.3333, 1.0, 0.3455], ["H", 0.1667, 0.1667, 0.3455], ["H", 0.3333, 0.5, 0.3455], ["H", 0.5, 0.8333, 0.3455], ["H", 0.6667, 0.6667, 0.3455], ["H", 0.6667, 0.1667, 0.3455], ["H", 0.8333, 0.5, 0.3455], ["H", 0.0, 0.8333, 0.3455], ["H", 1.0, 0.3333, 0.3455], ["Ga", 0.9994, 0.5026, 0.9985], ["Ga", 0.1662, 0.8326, 0.0008], ["Ga", 0.9962, 0.9995, 0.9996], ["Ga", 0.168, 0.3352, 0.0076], ["Ga", 0.3327, 0.6645, 0.9991], ["Ga", 0.3365, 0.1655, 0.0085], ["Ga", 0.4967, 0.4903, 0.0014], ["Ga", 0.6642, 0.8307, 0.9989], ["Ga", 0.5047, 0.0026, 0.9989], ["Ga", 0.6682, 0.3326, 0.997], ["Ga", 0.8385, 0.6723, 0.9973], ["Ga", 0.8299, 0.1638, 0.9969], ["N", 0.1673, 0.6658, 0.0138], ["N", 0.3357, 0.9987, 0.0148], ["N", 0.1677, 0.1664, 0.0141], ["N", 0.3341, 0.501, 0.0153], ["N", 0.4985, 0.8322, 0.0133], ["N", 0.5042, 0.3297, 0.0154], ["N", 0.6652, 0.6625, 0.0125], ["N", 0.8305, 0.9989, 0.0134], ["N", 0.6693, 0.1692, 0.0132], ["N", 0.8318, 0.5012, 0.0126], ["N", 0.0017, 0.8372, 0.0141], ["N", 0.9981, 0.3312, 0.0127], ["Ga", 0.1667, 0.6659, 0.0557], ["Ga", 0.3341, 0.9974, 0.0571], ["Ga", 0.165, 0.1648, 0.0578], ["Ga", 0.3352, 0.5025, 0.0573], ["Ga", 0.5003, 0.8334, 0.0554], ["Ga", 0.5034, 0.3348, 0.0573], ["Ga", 0.668, 0.6673, 0.0552], ["Ga", 0.8321, 1.0, 0.0554], ["Ga", 0.6671, 0.1675, 0.0552], ["Ga", 0.8327, 0.5005, 0.0549], ["Ga", 0.9995, 0.833, 0.0559], ["Ga", 0.9966, 0.3329, 0.0561], ["N", 0.0, 0.5, 0.0699], ["N", 0.1667, 0.8333, 0.0699], ["N", 0.0, 0.0, 0.0699], ["N", 0.1667, 0.3333, 0.0699], ["N", 0.3333, 0.6667, 0.0699], ["N", 0.3333, 0.1667, 0.0699], ["N", 0.5, 0.5, 0.0699], ["N", 0.6667, 0.8333, 0.0699], ["N", 0.5, 0.0, 0.0699], ["N", 0.6667, 0.3333, 0.0699], ["N", 0.8333, 0.6667, 0.0699], ["N", 0.8333, 0.1667, 0.0699], ["Ga", 0.0, 0.5, 0.1121], ["Ga", 0.1667, 0.8333, 0.1121], ["Ga", 0.0, 0.0, 0.1121], ["Ga", 0.1667, 0.3333, 0.1121], ["Ga", 0.3333, 0.6667, 0.1121], ["Ga", 0.3333, 0.1667, 0.1121], ["Ga", 0.5, 0.5, 0.1121], ["Ga", 0.6667, 0.8333, 0.1121], ["Ga", 0.5, 0.0, 0.1121], ["Ga", 0.6667, 0.3333, 0.1121], ["Ga", 0.8333, 0.6667, 0.1121], ["Ga", 0.8333, 0.1667, 0.1121], ["N", 0.1667, 0.6667, 0.1259], ["N", 0.3333, 1.0, 0.1259], ["N", 0.1667, 0.1667, 0.1259], ["N", 0.3333, 0.5, 0.1259], ["N", 0.5, 0.8333, 0.1259], ["N", 0.5, 0.3333, 0.1259], ["N", 0.6667, 0.6667, 0.1259], ["N", 0.8333, 1.0, 0.1259], ["N", 0.6667, 0.1667, 0.1259], ["N", 0.8333, 0.5, 0.1259], ["N", 0.0, 0.8333, 0.1259], ["N", 1.0, 0.3333, 0.1259], ["Ga", 0.1667, 0.6667, 0.1681], ["Ga", 0.3333, 1.0, 0.1681], ["Ga", 0.1667, 0.1667, 0.1681], ["Ga", 0.3333, 0.5, 0.1681], ["Ga", 0.5, 0.8333, 0.1681], ["Ga", 0.5, 0.3333, 0.1681], ["Ga", 0.6667, 0.6667, 0.1681], ["Ga", 0.8333, 1.0, 0.1681], ["Ga", 0.6667, 0.1667, 0.1681], ["Ga", 0.8333, 0.5, 0.1681], ["Ga", 0.0, 0.8333, 0.1681], ["Ga", 1.0, 0.3333, 0.1681], ["N", 0.0, 0.5, 0.182], ["N", 0.1667, 0.8333, 0.182], ["N", 0.0, 0.0, 0.182], ["N", 0.1667, 0.3333, 0.182], ["N", 0.3333, 0.6667, 0.182], ["N", 0.3333, 0.1667, 0.182], ["N", 0.5, 0.5, 0.182], ["N", 0.6667, 0.8333, 0.182], ["N", 0.5, 0.0, 0.182], ["N", 0.6667, 0.3333, 0.182], ["N", 0.8333, 0.6667, 0.182], ["N", 0.8333, 0.1667, 0.182], ["Ga", 0.0, 0.5, 0.2242], ["Ga", 0.1667, 0.8333, 0.2242], ["Ga", 0.0, 0.0, 0.2242], ["Ga", 0.1667, 0.3333, 0.2242], ["Ga", 0.3333, 0.6667, 0.2242], ["Ga", 0.3333, 0.1667, 0.2242], ["Ga", 0.5, 0.5, 0.2242], ["Ga", 0.6667, 0.8333, 0.2242], ["Ga", 0.5, 0.0, 0.2242], ["Ga", 0.6667, 0.3333, 0.2242], ["Ga", 0.8333, 0.6667, 0.2242], ["Ga", 0.8333, 0.1667, 0.2242], ["N", 0.1667, 0.6667, 0.238], ["N", 0.3333, 1.0, 0.238], ["N", 0.1667, 0.1667, 0.238], ["N", 0.3333, 0.5, 0.238], ["N", 0.5, 0.8333, 0.238], ["N", 0.5, 0.3333, 0.238], ["N", 0.6667, 0.6667, 0.238], ["N", 0.8333, 1.0, 0.238], ["N", 0.6667, 0.1667, 0.238], ["N", 0.8333, 0.5, 0.238], ["N", 0.0, 0.8333, 0.238], ["N", 1.0, 0.3333, 0.238], ["H", 0.3333, 1.0, 0.26], ["H", 0.1667, 0.1667, 0.26], ["H", 0.3333, 0.5, 0.26], ["H", 0.5, 0.8333, 0.26], ["H", 0.6667, 0.6667, 0.26], ["H", 0.6667, 0.1667, 0.26], ["H", 0.8333, 0.5, 0.26], ["H", 0.0, 0.8333, 0.26], ["H", 1.0, 0.3333, 0.26], ["O", 0.9961, 0.5538, 0.6451], ["Y", 0.6441, 0.4536, 0.8715], ["Y", 0.4178, 0.103, 0.7955], ["O", 0.2102, 0.0732, 0.7951], ["Y", 0.0653, 0.9112, 0.9336], ["O", 0.4115, 0.1111, 0.746], ["O", 0.5403, 0.2473, 0.8953], ["Y", 0.3789, 0.3893, 0.8041], ["O", 0.5525, 0.5217, 0.6995], ["O", 0.0481, 0.4387, 0.7522], ["Y", 0.6497, 0.1654, 0.9272], ["O", 0.9981, 0.6301, 0.7056], ["O", 0.1638, 0.6648, 0.9095], ["O", 0.5768, 0.8099, 0.7034], ["Y", 0.017, 0.4051, 0.8017], ["O", 0.4406, 0.9599, 0.9007], ["O", 0.1404, 0.6332, 0.8123], ["O", 0.2943, 0.6064, 0.645], ["O", 0.6089, 0.5082, 0.9137], ["Y", 0.8125, 0.9532, 0.7309], ["Y", 0.8486, 0.6685, 0.7386], ["O", 0.5084, 0.0059, 0.6478], ["O", 0.7861, 0.9815, 0.7787], ["O", 0.6539, 0.3327, 0.9573], ["Y", 0.3772, 0.7448, 0.806], ["O", 0.496, 0.9616, 0.7854], ["Y", 0.0663, 0.8047, 0.799], ["O", 0.2539, 0.0851, 0.9135], ["O", 0.8673, 0.4188, 0.8415], ["Y", 0.3607, 0.0586, 0.673], ["O", 0.0026, 0.0257, 0.9606], ["Y", 0.172, 0.6634, 0.7352], ["O", 0.7266, 0.2945, 0.6411], ["O", 0.2777, 0.2512, 0.706], ["Y", 0.7578, 0.4381, 0.6756], ["O", 0.9965, 0.5025, 0.9598], ["Y", 0.547, 0.888, 0.8713], ["O", 0.9221, 0.8845, 0.8203], ["O", 0.2087, 0.8418, 0.7619], ["Y", 0.3495, 0.5269, 0.8715], ["O", 0.3174, 0.1977, 0.6462], ["O", 0.3331, 0.6465, 0.9593], ["O", 0.5041, 0.0089, 0.9598], ["Y", 0.4276, 0.7954, 0.6681], ["O", 0.868, 0.3562, 0.9105], ["Y", 0.4747, 0.9461, 0.739], ["O", 0.3938, 0.4185, 0.7551], ["Y", 0.7155, 0.1241, 0.6765], ["O", 0.3732, 0.7146, 0.7557], ["Y", 0.4118, 0.304, 0.9259], ["Y", 0.5116, 0.6204, 0.9368], ["Y", 0.1806, 0.341, 0.7411], ["O", 0.6205, 0.8736, 0.8289], ["O", 0.3062, 0.4353, 0.9154], ["O", 0.5626, 0.2293, 0.6904], ["Y", 0.3579, 0.0572, 0.8743], ["O", 0.3375, 0.7147, 0.8543], ["O", 0.5027, 0.0751, 0.8385], ["Y", 0.109, 0.4645, 0.9254], ["O", 0.1107, 0.4311, 0.8741], ["O", 0.4617, 0.6069, 0.8076], ["Y", 0.3596, 0.4079, 0.6703], ["O", 0.8727, 0.7026, 0.9585], ["O", 0.6369, 0.8495, 0.6445], ["O", 0.1887, 0.8573, 0.9621], ["O", 0.8795, 0.6138, 0.887], ["O", 0.5277, 0.5331, 0.6428], ["Y", 0.8297, 0.5217, 0.9321], ["Y", 0.1741, 0.0114, 0.7411], ["O", 0.1586, 0.3219, 0.7918], ["Y", 0.8915, 0.2698, 0.8693], ["O", 0.6941, 0.0897, 0.7263], ["O", 0.2191, 0.8587, 0.6447], ["O", 0.0359, 0.1204, 0.7433], ["Y", 0.6878, 0.7201, 0.6708], ["O", 0.7392, 0.0657, 0.8954], ["Y", 0.9081, 0.7987, 0.8638], ["O", 0.6838, 0.7108, 0.7558], ["Y", 0.3322, 0.8245, 0.937], ["O", 0.2555, 0.5148, 0.7045], ["Y", 0.7512, 0.4521, 0.8058], ["O", 0.8777, 0.3357, 0.6907], ["O", 0.8742, 0.0724, 0.6882], ["Y", 0.0245, 0.7753, 0.6695], ["O", 0.9757, 0.8709, 0.762], ["Y", 0.8147, 0.9847, 0.9325], ["O", 0.6575, 0.8185, 0.9592], ["O", 0.9822, 0.9419, 0.644], ["Y", 0.7005, 0.0755, 0.8071], ["Y", 0.4987, 0.3242, 0.7289], ["O", 0.8579, 0.8019, 0.702], ["O", 0.5216, 0.7115, 0.8954], ["Y", 0.8251, 0.3146, 0.7383], ["Y", 0.1028, 0.6358, 0.8629], ["O", 0.9169, 0.1872, 0.8262], ["O", 0.9168, 0.9114, 0.9023], ["O", 0.3322, 0.8555, 0.7021], ["O", 0.7276, 0.437, 0.7296], ["Y", 0.4873, 0.6279, 0.734], ["O", 0.9077, 0.6043, 0.7795], ["O", 0.152, 0.9723, 0.6944], ["O", 0.4251, 0.3903, 0.8535], ["O", 0.7294, 0.609, 0.8341], ["Y", 0.0708, 0.1038, 0.6752], ["Y", 0.007, 0.0801, 0.7947], ["O", 0.1338, 0.3102, 0.6486], ["O", 0.8123, 0.6401, 0.6475], ["O", 0.1261, 0.8469, 0.8532], ["O", 0.8159, 0.1531, 0.9578], ["Y", 0.0876, 0.4645, 0.671], ["Y", 0.7012, 0.7617, 0.8029], ["O", 0.4404, 0.4294, 0.965], ["O", 0.5342, 0.3278, 0.7928], ["O", 0.7906, 0.2872, 0.7853]]}, "structure_after_r2scan": {"lattice_angstrom": [[9.567, 5.524, 0.0], [-9.567, 5.524, 0.0], [0.0, 0.0, 46.339]], "sites_fractional": [["Ga", 0.9957, 0.5098, 0.6061], ["Ga", 0.1763, 0.837, 0.6057], ["Ga", 0.9985, 0.9902, 0.6057], ["Ga", 0.1612, 0.3283, 0.6074], ["Ga", 0.3256, 0.6537, 0.6059], ["Ga", 0.3315, 0.174, 0.6067], ["Ga", 0.5082, 0.5041, 0.6045], ["Ga", 0.6612, 0.8348, 0.6058], ["Ga", 0.4982, 0.9977, 0.6067], ["Ga", 0.6722, 0.3248, 0.6053], ["Ga", 0.8306, 0.6633, 0.6068], ["Ga", 0.8316, 0.1698, 0.5992], ["N", 0.1679, 0.6664, 0.5913], ["N", 0.3382, 0.0091, 0.5921], ["N", 0.1605, 0.164, 0.592], ["N", 0.331, 0.4906, 0.592], ["N", 0.4906, 0.8275, 0.5922], ["N", 0.5059, 0.3333, 0.5926], ["N", 0.6718, 0.6745, 0.5912], ["N", 0.8338, 0.0011, 0.5923], ["N", 0.6611, 0.1567, 0.5894], ["N", 0.8283, 0.4985, 0.591], ["N", 0.0016, 0.8258, 0.5918], ["N", 1.0, 0.3395, 0.5929], ["Ga", 0.1673, 0.6673, 0.5497], ["Ga", 0.3343, 0.0017, 0.5501], ["Ga", 0.1661, 0.1665, 0.55], ["Ga", 0.333, 0.4988, 0.5499], ["Ga", 0.4981, 0.8326, 0.55], ["Ga", 0.5008, 0.3329, 0.5502], ["Ga", 0.6682, 0.6679, 0.5495], ["Ga", 0.8335, 0.9986, 0.5493], ["Ga", 0.6641, 0.1652, 0.5481], ["Ga", 0.8327, 0.5005, 0.5495], ["Ga", 0.0001, 0.8313, 0.5499], ["Ga", 0.0022, 0.3363, 0.5495], ["N", 0.0, 0.5, 0.5356], ["N", 0.1667, 0.8333, 0.5356], ["N", 0.0, 0.0, 0.5356], ["N", 0.1667, 0.3333, 0.5356], ["N", 0.3333, 0.6667, 0.5356], ["N", 0.3333, 0.1667, 0.5356], ["N", 0.5, 0.5, 0.5356], ["N", 0.6667, 0.8333, 0.5356], ["N", 0.5, 0.0, 0.5356], ["N", 0.6667, 0.3333, 0.5356], ["N", 0.8333, 0.6667, 0.5356], ["N", 0.8333, 0.1667, 0.5356], ["Ga", 0.0, 0.5, 0.4934], ["Ga", 0.1667, 0.8333, 0.4934], ["Ga", 0.0, 0.0, 0.4934], ["Ga", 0.1667, 0.3333, 0.4934], ["Ga", 0.3333, 0.6667, 0.4934], ["Ga", 0.3333, 0.1667, 0.4934], ["Ga", 0.5, 0.5, 0.4934], ["Ga", 0.6667, 0.8333, 0.4934], ["Ga", 0.5, 0.0, 0.4934], ["Ga", 0.6667, 0.3333, 0.4934], ["Ga", 0.8333, 0.6667, 0.4934], ["Ga", 0.8333, 0.1667, 0.4934], ["N", 0.1667, 0.6667, 0.4796], ["N", 0.3333, 1.0, 0.4796], ["N", 0.1667, 0.1667, 0.4796], ["N", 0.3333, 0.5, 0.4796], ["N", 0.5, 0.8333, 0.4796], ["N", 0.5, 0.3333, 0.4796], ["N", 0.6667, 0.6667, 0.4796], ["N", 0.8333, 1.0, 0.4796], ["N", 0.6667, 0.1667, 0.4796], ["N", 0.8333, 0.5, 0.4796], ["N", 0.0, 0.8333, 0.4796], ["N", 1.0, 0.3333, 0.4796], ["Ga", 0.1667, 0.6667, 0.4373], ["Ga", 0.3333, 1.0, 0.4373], ["Ga", 0.1667, 0.1667, 0.4373], ["Ga", 0.3333, 0.5, 0.4373], ["Ga", 0.5, 0.8333, 0.4373], ["Ga", 0.5, 0.3333, 0.4373], ["Ga", 0.6667, 0.6667, 0.4373], ["Ga", 0.8333, 1.0, 0.4373], ["Ga", 0.6667, 0.1667, 0.4373], ["Ga", 0.8333, 0.5, 0.4373], ["Ga", 0.0, 0.8333, 0.4373], ["Ga", 1.0, 0.3333, 0.4373], ["N", 0.0, 0.5, 0.4235], ["N", 0.1667, 0.8333, 0.4235], ["N", 0.0, 0.0, 0.4235], ["N", 0.1667, 0.3333, 0.4235], ["N", 0.3333, 0.6667, 0.4235], ["N", 0.3333, 0.1667, 0.4235], ["N", 0.5, 0.5, 0.4235], ["N", 0.6667, 0.8333, 0.4235], ["N", 0.5, 0.0, 0.4235], ["N", 0.6667, 0.3333, 0.4235], ["N", 0.8333, 0.6667, 0.4235], ["N", 0.8333, 0.1667, 0.4235], ["Ga", 0.0, 0.5, 0.3813], ["Ga", 0.1667, 0.8333, 0.3813], ["Ga", 0.0, 0.0, 0.3813], ["Ga", 0.1667, 0.3333, 0.3813], ["Ga", 0.3333, 0.6667, 0.3813], ["Ga", 0.3333, 0.1667, 0.3813], ["Ga", 0.5, 0.5, 0.3813], ["Ga", 0.6667, 0.8333, 0.3813], ["Ga", 0.5, 0.0, 0.3813], ["Ga", 0.6667, 0.3333, 0.3813], ["Ga", 0.8333, 0.6667, 0.3813], ["Ga", 0.8333, 0.1667, 0.3813], ["N", 0.1667, 0.6667, 0.3675], ["N", 0.3333, 1.0, 0.3675], ["N", 0.1667, 0.1667, 0.3675], ["N", 0.3333, 0.5, 0.3675], ["N", 0.5, 0.8333, 0.3675], ["N", 0.5, 0.3333, 0.3675], ["N", 0.6667, 0.6667, 0.3675], ["N", 0.8333, 1.0, 0.3675], ["N", 0.6667, 0.1667, 0.3675], ["N", 0.8333, 0.5, 0.3675], ["N", 0.0, 0.8333, 0.3675], ["N", 1.0, 0.3333, 0.3675], ["H", 0.3333, 1.0, 0.3455], ["H", 0.1667, 0.1667, 0.3455], ["H", 0.3333, 0.5, 0.3455], ["H", 0.5, 0.8333, 0.3455], ["H", 0.6667, 0.6667, 0.3455], ["H", 0.6667, 0.1667, 0.3455], ["H", 0.8333, 0.5, 0.3455], ["H", 0.0, 0.8333, 0.3455], ["H", 1.0, 0.3333, 0.3455], ["Ga", 0.9985, 0.5049, 0.9985], ["Ga", 0.1679, 0.8346, 0.9995], ["Ga", 0.9963, 0.0009, 0.9992], ["Ga", 0.1702, 0.3377, 0.0068], ["Ga", 0.3309, 0.6664, 0.0001], ["Ga", 0.3371, 0.1674, 0.0076], ["Ga", 0.4969, 0.4913, 0.0023], ["Ga", 0.6653, 0.8331, 0.9995], ["Ga", 0.5056, 0.0038, 0.9982], ["Ga", 0.6677, 0.3343, 0.9967], ["Ga", 0.8388, 0.6738, 0.9972], ["Ga", 0.8308, 0.1661, 0.9963], ["N", 0.1656, 0.6676, 0.014], ["N", 0.3367, 0.0005, 0.0142], ["N", 0.1679, 0.1679, 0.0139], ["N", 0.3349, 0.5031, 0.0158], ["N", 0.4989, 0.8341, 0.0135], ["N", 0.5049, 0.3305, 0.0157], ["N", 0.6661, 0.6643, 0.0128], ["N", 0.8318, 0.0018, 0.0134], ["N", 0.6701, 0.1711, 0.0128], ["N", 0.8308, 0.5023, 0.0127], ["N", 0.0032, 0.8389, 0.0137], ["N", 0.9996, 0.3337, 0.0123], ["Ga", 0.1662, 0.6664, 0.0556], ["Ga", 0.3341, 0.9975, 0.0565], ["Ga", 0.165, 0.1651, 0.0574], ["Ga", 0.3349, 0.5025, 0.0574], ["Ga", 0.5003, 0.8339, 0.0554], ["Ga", 0.5033, 0.3344, 0.0573], ["Ga", 0.6683, 0.6675, 0.0552], ["Ga", 0.8324, 0.0006, 0.0553], ["Ga", 0.6672, 0.1677, 0.0548], ["Ga", 0.8322, 0.5005, 0.0547], ["Ga", 0.9999, 0.8332, 0.0554], ["Ga", 0.9969, 0.3331, 0.0557], ["N", 0.0, 0.5, 0.0699], ["N", 0.1667, 0.8333, 0.0699], ["N", 0.0, 0.0, 0.0699], ["N", 0.1667, 0.3333, 0.0699], ["N", 0.3333, 0.6667, 0.0699], ["N", 0.3333, 0.1667, 0.0699], ["N", 0.5, 0.5, 0.0699], ["N", 0.6667, 0.8333, 0.0699], ["N", 0.5, 0.0, 0.0699], ["N", 0.6667, 0.3333, 0.0699], ["N", 0.8333, 0.6667, 0.0699], ["N", 0.8333, 0.1667, 0.0699], ["Ga", 0.0, 0.5, 0.1121], ["Ga", 0.1667, 0.8333, 0.1121], ["Ga", 0.0, 0.0, 0.1121], ["Ga", 0.1667, 0.3333, 0.1121], ["Ga", 0.3333, 0.6667, 0.1121], ["Ga", 0.3333, 0.1667, 0.1121], ["Ga", 0.5, 0.5, 0.1121], ["Ga", 0.6667, 0.8333, 0.1121], ["Ga", 0.5, 0.0, 0.1121], ["Ga", 0.6667, 0.3333, 0.1121], ["Ga", 0.8333, 0.6667, 0.1121], ["Ga", 0.8333, 0.1667, 0.1121], ["N", 0.1667, 0.6667, 0.1259], ["N", 0.3333, 1.0, 0.1259], ["N", 0.1667, 0.1667, 0.1259], ["N", 0.3333, 0.5, 0.1259], ["N", 0.5, 0.8333, 0.1259], ["N", 0.5, 0.3333, 0.1259], ["N", 0.6667, 0.6667, 0.1259], ["N", 0.8333, 1.0, 0.1259], ["N", 0.6667, 0.1667, 0.1259], ["N", 0.8333, 0.5, 0.1259], ["N", 0.0, 0.8333, 0.1259], ["N", 1.0, 0.3333, 0.1259], ["Ga", 0.1667, 0.6667, 0.1681], ["Ga", 0.3333, 1.0, 0.1681], ["Ga", 0.1667, 0.1667, 0.1681], ["Ga", 0.3333, 0.5, 0.1681], ["Ga", 0.5, 0.8333, 0.1681], ["Ga", 0.5, 0.3333, 0.1681], ["Ga", 0.6667, 0.6667, 0.1681], ["Ga", 0.8333, 1.0, 0.1681], ["Ga", 0.6667, 0.1667, 0.1681], ["Ga", 0.8333, 0.5, 0.1681], ["Ga", 0.0, 0.8333, 0.1681], ["Ga", 1.0, 0.3333, 0.1681], ["N", 0.0, 0.5, 0.182], ["N", 0.1667, 0.8333, 0.182], ["N", 0.0, 0.0, 0.182], ["N", 0.1667, 0.3333, 0.182], ["N", 0.3333, 0.6667, 0.182], ["N", 0.3333, 0.1667, 0.182], ["N", 0.5, 0.5, 0.182], ["N", 0.6667, 0.8333, 0.182], ["N", 0.5, 0.0, 0.182], ["N", 0.6667, 0.3333, 0.182], ["N", 0.8333, 0.6667, 0.182], ["N", 0.8333, 0.1667, 0.182], ["Ga", 0.0, 0.5, 0.2242], ["Ga", 0.1667, 0.8333, 0.2242], ["Ga", 0.0, 0.0, 0.2242], ["Ga", 0.1667, 0.3333, 0.2242], ["Ga", 0.3333, 0.6667, 0.2242], ["Ga", 0.3333, 0.1667, 0.2242], ["Ga", 0.5, 0.5, 0.2242], ["Ga", 0.6667, 0.8333, 0.2242], ["Ga", 0.5, 0.0, 0.2242], ["Ga", 0.6667, 0.3333, 0.2242], ["Ga", 0.8333, 0.6667, 0.2242], ["Ga", 0.8333, 0.1667, 0.2242], ["N", 0.1667, 0.6667, 0.238], ["N", 0.3333, 1.0, 0.238], ["N", 0.1667, 0.1667, 0.238], ["N", 0.3333, 0.5, 0.238], ["N", 0.5, 0.8333, 0.238], ["N", 0.5, 0.3333, 0.238], ["N", 0.6667, 0.6667, 0.238], ["N", 0.8333, 1.0, 0.238], ["N", 0.6667, 0.1667, 0.238], ["N", 0.8333, 0.5, 0.238], ["N", 0.0, 0.8333, 0.238], ["N", 1.0, 0.3333, 0.238], ["H", 0.3333, 1.0, 0.26], ["H", 0.1667, 0.1667, 0.26], ["H", 0.3333, 0.5, 0.26], ["H", 0.5, 0.8333, 0.26], ["H", 0.6667, 0.6667, 0.26], ["H", 0.6667, 0.1667, 0.26], ["H", 0.8333, 0.5, 0.26], ["H", 0.0, 0.8333, 0.26], ["H", 1.0, 0.3333, 0.26], ["O", 0.9978, 0.5552, 0.6445], ["Y", 0.6315, 0.4695, 0.8709], ["Y", 0.4336, 0.1208, 0.7973], ["O", 0.2222, 0.0778, 0.7958], ["Y", 0.0653, 0.9096, 0.9334], ["O", 0.429, 0.1354, 0.7479], ["O", 0.5353, 0.2624, 0.8937], ["Y", 0.3964, 0.417, 0.8048], ["O", 0.5505, 0.535, 0.6998], ["O", 0.0566, 0.4484, 0.7519], ["Y", 0.6476, 0.1699, 0.9262], ["O", 0.0126, 0.6358, 0.7039], ["O", 0.1649, 0.6682, 0.9086], ["O", 0.591, 0.8198, 0.7042], ["Y", 0.0311, 0.4208, 0.801], ["O", 0.4456, 0.9793, 0.9011], ["O", 0.1574, 0.6518, 0.8103], ["O", 0.3039, 0.6124, 0.6456], ["O", 0.5891, 0.5207, 0.9125], ["Y", 0.8262, 0.9631, 0.7309], ["Y", 0.8668, 0.6819, 0.7381], ["O", 0.5156, 0.0079, 0.6472], ["O", 0.8032, 0.9957, 0.7788], ["O", 0.649, 0.3351, 0.9568], ["Y", 0.3959, 0.763, 0.805], ["O", 0.5102, 0.9791, 0.7854], ["Y", 0.0827, 0.8211, 0.7979], ["O", 0.2502, 0.0903, 0.9138], ["O", 0.9019, 0.4452, 0.8405], ["Y", 0.3674, 0.0613, 0.6713], ["O", 0.0018, 0.0248, 0.9602], ["Y", 0.1856, 0.6738, 0.7344], ["O", 0.7393, 0.2949, 0.6399], ["O", 0.2834, 0.2659, 0.7051], ["Y", 0.7708, 0.4441, 0.6736], ["O", 0.9868, 0.505, 0.9599], ["Y", 0.5453, 0.9041, 0.8705], ["O", 0.9415, 0.9006, 0.8204], ["O", 0.2179, 0.8552, 0.7592], ["Y", 0.3446, 0.5421, 0.877], ["O", 0.319, 0.2027, 0.6459], ["O", 0.3241, 0.644, 0.9608], ["O", 0.5091, 0.0089, 0.9592], ["Y", 0.4402, 0.8008, 0.6692], ["O", 0.8639, 0.3606, 0.9099], ["Y", 0.4838, 0.964, 0.7391], ["O", 0.4092, 0.4205, 0.7553], ["Y", 0.7238, 0.1292, 0.6773], ["O", 0.3862, 0.7359, 0.7546], ["Y", 0.4046, 0.3092, 0.9262], ["Y", 0.504, 0.6246, 0.9401], ["Y", 0.1947, 0.3543, 0.7413], ["O", 0.6312, 0.8817, 0.8291], ["O", 0.2929, 0.4333, 0.9188], ["O", 0.5693, 0.2364, 0.6885], ["Y", 0.3511, 0.0615, 0.8747], ["O", 0.3448, 0.7156, 0.853], ["O", 0.4935, 0.0571, 0.8404], ["Y", 0.1, 0.4664, 0.9264], ["O", 0.1119, 0.4364, 0.8757], ["O", 0.4892, 0.6341, 0.797], ["Y", 0.3624, 0.4243, 0.6699], ["O", 0.8703, 0.7032, 0.9584], ["O", 0.6418, 0.8487, 0.6445], ["O", 0.1946, 0.8572, 0.9609], ["O", 0.8651, 0.6161, 0.8874], ["O", 0.5361, 0.5319, 0.6429], ["Y", 0.8228, 0.5233, 0.9315], ["Y", 0.1901, 0.0293, 0.741], ["O", 0.1752, 0.3398, 0.792], ["Y", 0.898, 0.2797, 0.869], ["O", 0.7052, 0.103, 0.7266], ["O", 0.2216, 0.8629, 0.6442], ["O", 0.0512, 0.136, 0.7439], ["Y", 0.6931, 0.7233, 0.6719], ["O", 0.7411, 0.0731, 0.8947], ["Y", 0.9157, 0.807, 0.8635], ["O", 0.7084, 0.7316, 0.754], ["Y", 0.3433, 0.8237, 0.9348], ["O", 0.2631, 0.5305, 0.7051], ["Y", 0.7692, 0.4686, 0.8081], ["O", 0.8843, 0.3418, 0.6908], ["O", 0.8842, 0.0805, 0.6881], ["Y", 0.0308, 0.7861, 0.6696], ["O", 0.9897, 0.888, 0.7616], ["Y", 0.8127, 0.9859, 0.9321], ["O", 0.6612, 0.8222, 0.9602], ["O", 0.9923, 0.9518, 0.6439], ["Y", 0.7159, 0.085, 0.8065], ["Y", 0.507, 0.3361, 0.7247], ["O", 0.8715, 0.8102, 0.701], ["O", 0.4881, 0.7398, 0.9041], ["Y", 0.8328, 0.3277, 0.7384], ["Y", 0.1109, 0.6429, 0.8615], ["O", 0.9292, 0.2021, 0.8259], ["O", 0.9166, 0.9137, 0.9024], ["O", 0.3491, 0.8743, 0.7011], ["O", 0.7371, 0.4513, 0.7274], ["Y", 0.5022, 0.641, 0.7378], ["O", 0.9158, 0.6192, 0.7798], ["O", 0.164, 0.9842, 0.6945], ["O", 0.4267, 0.4331, 0.8535], ["O", 0.7404, 0.6269, 0.8341], ["Y", 0.0825, 0.1151, 0.6749], ["Y", 0.0255, 0.096, 0.795], ["O", 0.1362, 0.3191, 0.6484], ["O", 0.8194, 0.647, 0.6474], ["O", 0.1338, 0.8542, 0.8553], ["O", 0.8199, 0.1591, 0.957], ["Y", 0.0931, 0.4764, 0.6718], ["Y", 0.7229, 0.7798, 0.8017], ["O", 0.4373, 0.4282, 0.9662], ["O", 0.5446, 0.3393, 0.8066], ["O", 0.7967, 0.3006, 0.7857]]}, "definitions": "The barrier for holes is the channel's valence edge less the insulator's, and that for electrons is the insulator's conduction edge less the channel's. By our own rule, the glass's valence edge passes over one filled level for every 20 anions, which in oxides usually puts it 0.2 to 0.7 eV under the highest, and with nitrogen can put it further. Its conduction edge passes over up to as many empty levels that are spread over fewer than ten atoms.", "notes_on_the_results": {"known_limit": "Against 12 measured cases on GaN and SiC, ten of this method's conduction edges were within about 0.8 eV, as often high as low. MgO's was about 3 eV too low, and that of an oxide of Al and Ti 1.5 eV too high. So a change in the barrier for electrons between insulators was no better than predicting none. "}, "run_times": ["r²SCAN and HSE06 on the channel's crystal (4 atoms): 11 s on 16 vCPUs (Intel Xeon).", "melt, quench and vibrations of the glass with PET-MAD, 6 runs (100 atoms): 794 to 1,457 s each on 4 vCPUs (AMD EPYC, Intel Xeon).", "r²SCAN relaxation of the glass in the DFT code, 6 runs (100 atoms): 71 to 793 s each on 16 vCPUs (AMD EPYC, Intel Xeon).", "levels of the glass in the DFT code, once with HSE06 and twice with dielectric-dependent PBE0, 6 runs (100 atoms): 268 to 374 s each on 16 vCPUs (AMD EPYC, Intel Xeon).", "melt and quench of the insulator on the channel with PET-MAD, 10 runs (282 atoms): 665 to 1,709 s each on 16 vCPUs (AMD EPYC, Intel Xeon).", "r²SCAN relaxation of the stack in the DFT code, 10 runs (372 atoms): 448 to 939 s each on 16 vCPUs (AMD EPYC, Intel Xeon)."]}